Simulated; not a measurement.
{"formula": "RbNbWO6", "space_group": "Imma", "property": "electric field gradients and quadrupole couplings", "method": {"name": "r²SCAN", "program": "dft", "known_error": "In our tests on 74 crystals, 83 quadrupole couplings of various elements lay typically 10% from the measured ones, and within 25% four times in five, though small ones can be far off."}, "notes": ["The gradients are for atoms at rest. Vzz is the tensor's principal value of largest size. A coupling is the size of eQVzz/h, for the isotope's tabulated quadrupole moment Q (Stone, IAEA, INDC(NDS)-0833, 2021). A site's number counts its element's sites in the structure's order.", "Spin–orbit coupling is left out, which can move the gradients at and beside W. In our tests it moved some heavy elements' by next to nothing, and Bi's in Bi₂Se₃ by over half.", "We haven't compared a gradient at W with measurement, so the known error doesn't cover it.", "The remaining notes are on the crystal's structure and ground state.", "In a wide-gap oxide of Ti, V, Nb, Ta, Mo or W, the gap in r²SCAN is typically 0 to 15% below the measured edge of absorption, by our tests.", "With spin–orbit coupling a gap in r²SCAN is usually too narrow, so it needn't be nearer the real one than the gap without."], "caution": "The crystal's structure or ground state is in some doubt; see the notes after the results.", "structure": {"cell": {"a": 7.293, "b": 7.354, "c": 10.388}, "sites": [["Rb", "4e", 0, 0.25, 0.6334], ["Nb", "4a", 0, 0, 0], ["W", "4c", 0.25, 0.25, 0.25], ["O", "4e", 0, 0.25, 0.3079], ["O", "4e", 0, 0.25, 0.9356], ["O", "16j", 0.1905, 0.0676, 0.1276]], "relaxed_in": "r²SCAN", "starting_structure": "a calculated one from the Materials Project"}, "values": {"sites": {"Rb": {"Vzz_1e21_V_per_m2": 0.135, "asymmetry": 0.48, "isotope": "87Rb", "quadrupole_coupling_size_MHz": 0.437, "highest_NQR_line_MHz": 0.227}, "Nb": {"Vzz_1e21_V_per_m2": -5.64, "asymmetry": 0.45, "Vzz_axis": "towards a neighbouring O", "isotope": "93Nb", "quadrupole_coupling_size_MHz": 43.6, "highest_NQR_line_MHz": 7.15}, "W": {"Vzz_1e21_V_per_m2": 13.6, "asymmetry": 0.37}, "O1": {"Vzz_1e21_V_per_m2": 3.15, "asymmetry": 0.02, "isotope": "17O", "quadrupole_coupling_size_MHz": 1.95, "highest_NQR_line_MHz": 0.584}, "O2": {"Vzz_1e21_V_per_m2": 0.36, "asymmetry": 0.03, "isotope": "17O", "quadrupole_coupling_size_MHz": 0.222, "highest_NQR_line_MHz": 0.067}, "O3": {"Vzz_1e21_V_per_m2": -1.62, "asymmetry": 0.65, "isotope": "17O", "quadrupole_coupling_size_MHz": 1.0, "highest_NQR_line_MHz": 0.282}}}, "ground_state": {"method": "r²SCAN", "program": "dft", "energy_above_hull_meV_per_atom": 13, "magnetic_order": "none"}, "notes_on_the_results": {"notes": ["By Löwdin's projections, Nb's d orbitals hold 3.01 electrons, and dxy + dx²−y² − (dxz + dyz)/2 − dz² is −0.05, with z along the axis of Vzz. These counts move charge from anions to cations, so they compare only between sites with like neighbours, and to about 0.03 electron. A positive imbalance makes Vzz more positive, but uneven p orbitals, which aren't counted, often outweigh it.", "The remaining notes are on the crystal's structure and ground state.", "The crystal lies 13 meV per atom above another structure of this formula, one from our own calculations in space group Cc."]}, "run_times": {"this_property": ["r²SCAN single point with electric field gradients (18 atoms, 5×5×5 k-mesh): 22 s on 4 vCPUs (Intel Xeon).", "r²SCAN single point (18 atoms, 5×5×5 k-mesh): 49 s on 4 vCPUs (Intel Xeon).", "Together these used 4.7 vCPU-minutes."]}}